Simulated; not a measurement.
{"step": "tmm* + O* → CH2C(CH)CH2* + OH*", "abbreviations": {"tmm": "trimethylenemethane, C4H6"}, "face": "Ru(0001)", "about": "Part of a network of reactions for the thermal atomic layer deposition of Ru on itself. The slab was cut from the crystal at rev-vdW-DF2's lattice (a = 2.711, c = 4.276 Å), and is 6.4 Å thick, with its lowest 50% of atoms held. In rev-vdW-DF2's tests of this slab with Cl, CO and an adatom, a finer k-mesh than the energies' moved an energy of adsorption by up to 0.01 eV (0.5%), a wider cell (where the site was the same) by 0.01 eV (0.6%), and more held layers by 0.07 eV (3.3%), where the percentages are of those energies' mean size.", "method": "Plane-wave PAW DFT in our DFT code. rev-vdW-DF2 made the structures and vibrations, from starts that learned potentials proposed, and r²SCAN+rVV10, optB88-vdW and RPBE are single points on those structures. optB88-vdW is close kin to rev-vdW-DF2, so their agreement shows little, and RPBE has no dispersion, so it binds large fragments too weakly. A star marks what is adsorbed. Each fragment is alone in its cell on a clean face, where a film that grows is crowded and rough. Energies are electronic, with no zero-point energy unless they say so. The slab is Ru64, with its lowest 32 atoms held, in a cell of 1.02 nm² by 22.5 Å, with a dipole correction. Its k-mesh is 2×2 shifted for structures and 3×3 shifted for energies, which are extrapolated from a Gaussian smearing of 0.2 eV. Each energy had a search for lower electronic states. rev-vdW-DF2's also tested for a magnet, and the other methods have spin only where it found one. Wavenumbers are with the slab held still, so by the reduced mass the stretch of a bond to one of its atoms is too low, by up to about half where that atom is much the lighter. Reactants and products are each at their lowest found, and apart, from runs that aren't among those timed here. Atoms count as bonded within 1.22 times the sum of their covalent radii plus 0.1 Å, and hollows of different stacking aren't told apart.", "search": "The learned potential PET-MAD began 18 scans and 40 guesses with the bonds half made, and refined the lowest, which it also tried at 24 other places. Another learned potential climbed from 32 copies of the lowest tops. DFT tried 3 of the lowest paths, and a lower one may exist. Moves between sites and conformers are taken to be faster than the step. One calculator jumped between all these structures, which is the likely cause of any warning on its trajectory's energy.", "known_errors": ["Against 15 barriers of small molecules on Ru, Rh, Ir and NiAl, derived from measurements (three are those of functionals that match molecular beams, one of them RPBE), the mean absolute error was 0.41 eV (46% of the mean size) in rev-vdW-DF2, 0.50 (55%) in r²SCAN+rVV10, 0.35 (39%) in optB88-vdW and 0.16 (18%) in RPBE. On average rev-vdW-DF2 put the 7 from the gas 0.56 eV (77%) too low, the 5 splittings on the surface 0.29 eV (31%) too low and the 3 recombinations 0.28 eV (22%) too high. In rev-vdW-DF2, 29 differences between them of over 0.2 eV (0.87 on average) were 58% off, and 86% had the right sign. So rev-vdW-DF2 missed our pass mark (0.2 eV and 25%, with differences under 50% off and 85% right in sign). RPBE met it. Trends between faces are barely tested. No measured case had a halogen, a precursor or a large ligand, or was on Mo or a silicide.", "A random 162 steps were searched again on PET-MAD alone, about three times as hard and from another seed. In rev-vdW-DF2 its top was over 0.1 eV lower (about 14% of a typical barrier) in 24, and that much higher in 11. Only 10 of the lower ones were converged saddles that lead to the products, and those were at most 0.5 eV lower.", "As a test of the program alone, VASP made r²SCAN+rVV10 single points on the same structures for 1099 steps of smaller fragments without spin. Its barriers differed from our DFT code's by a mean 0.004 eV (0.6% of their mean size), and by at most 0.03."], "outcome": "The top is a saddle that was converged on DFT's forces, with a negative curvature along its mode. DFT relaxations from its two sides gave the structures before and after it. Those could stop at 0.05 eV/Å, so either may be a shelf and no true minimum.", "top_above_the_reactants_eV": {"rev-vdW-DF2": 1.88, "r²SCAN+rVV10": 1.96, "optB88-vdW": 2.02, "RPBE": 1.97, "range": "0.14 eV, 7% of their mean size (0.14 eV without RPBE)"}, "reaction_energy_eV": {"rev-vdW-DF2": 0.93, "r²SCAN+rVV10": 0.95, "optB88-vdW": 1.04, "RPBE": 0.99, "range": "0.11 eV, 11% of their mean size (0.11 eV without RPBE)", "signs": "agree"}, "rates": {"about": "By transition-state theory, at kT/h over the highest in free energy of the top and the two sides, with no tunnelling, diffusion or count of equivalent paths. Where two fragments meet, a constant is per site, and is to be multiplied by both coverages. The adsorbate's atoms vibrate harmonically on a rigid slab, with imaginary modes and those under 50 cm⁻¹ raised to that, which understates the entropy of what is loosely bound.", "°C": [200, 300, 400], "forward": {"rev-vdW-DF2_zero_point_change_to_the_top_eV": -0.2, "rev-vdW-DF2_prefactor_over_the_top_at_300_°C_per_s": "1.0e+13", "log10_rate_constant_per_s": {"rev-vdW-DF2": [-5.0, -1.8, 0.5], "r²SCAN+rVV10": [-5.8, -2.5, -0.1], "optB88-vdW": [-6.5, -3.0, -0.6], "RPBE": [-6.0, -2.6, -0.2], "range": [1.5, 1.2, 1.1], "range_without_RPBE": [1.5, 1.2, 1.1]}}, "backward": {"rev-vdW-DF2_zero_point_change_to_the_top_eV": -0.11, "rev-vdW-DF2_prefactor_over_the_top_at_300_°C_per_s": "5.0e+12", "log10_rate_constant_per_s": {"rev-vdW-DF2": [3.7, 5.2, 6.4], "r²SCAN+rVV10": [3.0, 4.7, 5.9], "optB88-vdW": [3.4, 5.1, 6.2], "RPBE": [3.4, 5.0, 6.2], "range": [0.7, 0.5, 0.5], "range_without_RPBE": [0.7, 0.5, 0.5]}}}, "in_rev-vdW-DF2": {"apart": {"tmm*": "C to 1 Ru (×3)", "O*": "O to 3 Ru", "CH2C(CH)CH2*": "C to 3 Ru; C to 1 Ru (×3)", "OH*": "O to 3 Ru"}, "along_the_path": {"before": {"eV_against_the_top_on_the_structures_mesh": -1.77, "parting_C8–H10_Å": 1.1, "forming_H10–O11_Å": 3.5, "bonded": "C to 1 Ru (×3); O to 3 Ru"}, "top": {"eV_against_the_top_on_the_structures_mesh": 0.0, "parting_C8–H10_Å": 1.5, "forming_H10–O11_Å": 1.24, "bonded": "C to 1 Ru (×3); C to 3 Ru; H to 1 Ru; O to 3 Ru"}, "after": {"eV_against_the_top_on_the_structures_mesh": -0.83, "parting_C8–H10_Å": 4.15, "forming_H10–O11_Å": 0.97, "bonded": "C to 1 Ru (×3); C to 3 Ru; O to 3 Ru"}}, "at_the_top": {"bonds_to_the_slab_Å": {"C1–Ru(s)": [2.25], "C4–Ru(s)": [2.2], "C5–Ru(s)": [2.18], "C8–Ru(s)": [2.13, 2.26, 2.51], "H10–Ru(s)": [1.95], "O11–Ru(s)": [2.05, 2.11, 2.21]}, "own_bonds_Å": {"C1–C4": 1.44, "C4–C5": 1.47, "C4–C8": 1.46, "H10–O11": 1.24}, "bader_charge_e": -1.2, "bader_charges_e": {"C1": -0.16, "C4": -0.05, "C5": -0.16, "C8": -0.47, "O11": -0.94}, "work_function_eV": {"clean": 5.3, "with_it": 4.69}, "d_band_centre_of_the_bonded_atoms_when_clean_eV": -1.46, "largest_move_of_a_slab_atom_Å": 0.16, "wavenumbers_cm-1": "1521i 87 144 194 278 308 345 362 389 425 445 530 596 644 656 717 827 878 929 955 997 1018 1126 1271 1281 1381 1404 1425 2768 2972 2994 3040 3082", "structure_Å": "C1 0.00 0.00 2.27; H2 1.05 -0.16 2.56; H3 -0.69 -0.76 2.65; C4 -0.46 1.35 2.14; C5 0.44 2.51 2.18; H6 -0.02 3.43 2.56; H7 1.40 2.31 2.68; C8 -1.84 1.52 1.69; H9 -2.63 0.88 2.17; H10 -2.63 2.78 1.84; O11 -3.48 3.58 1.42; Ru(s) -0.60 0.42 0.15; Ru(s) 0.73 2.80 0.04; Ru(s) -3.34 0.39 0.01; Ru(s) -1.97 2.82 0.00; Ru(s) -4.78 2.77 0.07; Ru(s) -3.34 5.18 0.05"}}, "run_times": ["a search for a fragment's poses with the learned potential PET-MAD (74 atoms): 191 s on 16 vCPUs (AMD EPYC).", "a search for a step's saddles with the learned potential PET-MAD (75 atoms): 276 s on 16 vCPUs (AMD EPYC).", "rev-vdW-DF2 search for a saddle and its ends in our DFT code, with the learned potential PET-MAD choosing the steps (75 atoms): 674 s on 16 vCPUs (AMD EPYC).", "rev-vdW-DF2 relaxation of a slab in our DFT code (64 atoms): 29 s on 16 vCPUs (AMD EPYC).", "rev-vdW-DF2 single point on a slab in our DFT code, with a search for lower electronic states, 3 runs (64 to 75 atoms): 16 to 310 s each on 16 vCPUs (AMD EPYC).", "r²SCAN+rVV10 single point on a slab in our DFT code, with a search for lower electronic states, 2 runs (64 to 75 atoms): 130 to 156 s each on 16 vCPUs (AMD EPYC).", "optB88-vdW single point on a slab in our DFT code, with a search for lower electronic states, 2 runs (64 to 75 atoms): 32 to 43 s each on 16 vCPUs (AMD EPYC).", "RPBE single point on a slab in our DFT code, with a search for lower electronic states, 2 runs (64 to 75 atoms): 24 to 38 s each on 16 vCPUs (AMD EPYC).", "searches for saddles and their ends with a learned potential, and not DFT (75 atoms): 16 s on one shared H100.", "rev-vdW-DF2 force constants of an adsorbate by finite differences in our DFT code, 2 runs (75 atoms): 318 to 443 s each on 16 vCPUs (AMD EPYC)."]}